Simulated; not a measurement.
{"formula": "Sr2AlNbO6", "space_group": "Fm-3m", "property": "Seebeck coefficient against doping and temperature", "of": {"carriers": "holes"}, "method": {"name": "Boltzmann equation at a constant relaxation time, on r²SCAN's bands with spin–orbit coupling", "program": "The DFT code and BoltzTraP2 26.3.1"}, "notes": ["BoltzTraP2 interpolated the bands from 61 k-points that symmetry leaves distinct, and misses further points near the edges by about 1 meV.", "Each mass is that of one parabolic band with as many holes and the same conductivity or Seebeck coefficient.", "While one sign of carrier conducts, the coefficient depends on how the relaxation time changes with energy, and not on its length. The second set of values has scattering in proportion to the density of states, which in doped crystals missed measurements by more, nearly always falling short, and sometimes had the wrong sign.", "Doping only moves the Fermi level in the static crystal's bands, which is crude at 10²¹ per cm³. Phonon drag and polarons are left out, and whether the crystal can be so doped or so heated isn't calculated.", "The remaining notes are on the crystal's structure and ground state.", "In a wide-gap oxide of Ti, V, Nb, Ta, Mo or W, the gap in r²SCAN is typically 0 to 15% below the measured edge of absorption, by our tests."], "caution": "Some of these results are doubtful; see the notes after them.", "structure": {"cell": {"a": 7.788}, "sites": [["Sr", "8c", 0.25, 0.25, 0.25], ["Al", "4a", 0, 0, 0], ["Nb", "4b", 0.5, 0.5, 0.5], ["O", "24e", 0.2455, 0, 0]], "relaxed_in": "r²SCAN", "starting_structure": "a calculated one from the Materials Cloud three-dimensional crystals database, as copied in the data set Massive Atomic Diversity"}, "values": {"net_doping_per_cm3": [1e+18, 1e+19, 1e+20, 1e+21], "seebeck_coefficient_microvolt_per_K": {"300 K": [712, 514, 319, 145], "600 K": [801, 603, 405, 212], "900 K": [841, 642, 444, 248]}, "seebeck_coefficient_with_scattering_by_density_of_states_microvolt_per_K": {"300 K": [636, 439, 249, 106], "600 K": [758, 560, 364, 186], "900 K": [815, 617, 419, 229]}, "conductivity_over_relaxation_time_1e18_per_ohm_m_s": {"300 K": [0.016, 0.16, 1.6, 15], "600 K": [0.015, 0.15, 1.5, 15], "900 K": [0.015, 0.15, 1.5, 15]}, "fermi_level_below_the_valence_band_top_eV": {"300 K": [-0.14, -0.08, -0.02, 0.06], "600 K": [-0.35, -0.23, -0.11, 0.03], "900 K": [-0.57, -0.39, -0.21, -0.02]}, "conductivity_mass_in_electron_masses": {"300 K": [1.8, 1.8, 1.8, 1.8], "600 K": [1.8, 1.8, 1.9, 1.9], "900 K": [1.9, 1.9, 1.9, 1.9]}, "seebeck_mass_in_electron_masses": {"300 K": [5.4, 5.4, 5.5, 5.8], "600 K": [5.4, 5.4, 5.4, 5.3], "900 K": [4.9, 4.9, 4.9, 4.8]}, "highest_power_factor_over_relaxation_time_1e10_W_per_m_K2_s": {"300 K": 32, "600 K": 68, "900 K": 90}, "doping_at_that_power_factor_per_cm3": {"300 K": 1e+21, "600 K": 1e+21, "900 K": 1e+21}, "seebeck_coefficient_at_that_power_factor_microvolt_per_K": {"300 K": 145, "600 K": 212, "900 K": 248}, "gap_of_these_bands_eV": 3.46}, "ground_state": {"method": "r²SCAN", "program": "dft", "energy_above_hull_meV_per_atom": 0, "magnetic_order": "none"}, "notes_on_the_results": {"notes": ["The bands have a gap of 3.46 eV, against a gap of 3.50 eV without spin–orbit coupling.", "Within 0.3 eV of their top, the valence bands have maxima at Γ (one valley, shared by 2 bands) and at Γ (one valley, 0.02 eV lower).", "The highest power factor is sought among the dopings of 10¹⁷ to 10²¹ per cm³ that give the coefficient the carriers' own sign, and leave the Fermi level within 0.5 eV of the gap. At 300, 600 and 900 K it is still rising at one of those limits."], "on_the_method": {"known_error": "In our only tests with gaps over 1 eV in r²SCAN, on three oxides and TiCoSb, whose gaps reach 2.2 eV, it fell short of all 14 measured coefficients, typically by a third."}}, "run_times": {"this_property": ["r²SCAN+SOC single point with band energies, 2 runs (10 atoms, 4×4×4 k-mesh): 7 s (bands at 2 k-points) and 14 s (bands at 20 k-points) on 4 vCPUs (AMD EPYC).", "r²SCAN+SOC single point with band energies (10 atoms, 4×4×4 k-mesh, bands at 59 k-points): 10 s on 16 vCPUs (AMD EPYC).", "BoltzTraP2, band interpolation and Boltzmann transport (10 atoms, 9 bands, 61 irreducible k-points): 10 s on 4 vCPUs (Intel Xeon).", "BoltzTraP2, band interpolation and search for valleys (10 atoms, 9 bands, 61 irreducible k-points): 3 s on 4 vCPUs (Intel Xeon).", "Together these used 4.9 vCPU-minutes."]}}